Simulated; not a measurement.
{"fragment": "CF3CCHC(CF2)O", "formula": "C5HOF5", "face": "θ-CuAl₂(001)", "about": "Part of a network of reactions for the thermal atomic layer deposition of CuAl2 on itself. The slab was cut from the crystal at rev-vdW-DF2's lattice (a = 6.044, c = 4.870 Å), and is 7.1 Å thick, with its lowest 55% of atoms held and Al outermost. In rev-vdW-DF2 it had the lowest surface energy of 29 endings of 9 low-index faces that aren't polar, each in its smallest cell, at chemical potentials midway between those of the film's equilibria with its two neighbouring solids. In rev-vdW-DF2's tests of this slab with Cl, CO and an adatom, a finer k-mesh than the energies' moved an energy of adsorption by up to 0.07 eV (5.8%), a wider cell (where the site was the same) by 0.02 eV (1.8%), and more held layers by 0.10 eV (8.0%), where the percentages are of those energies' mean size. The film is taken to be this form of the crystal, though it may grow in another, or be amorphous.", "method": "Plane-wave PAW DFT. rev-vdW-DF2 made the structures and vibrations, from starts that learned potentials proposed, and r²SCAN+rVV10, optB88-vdW and RPBE are single points on those structures. optB88-vdW is close kin to rev-vdW-DF2, so their agreement shows little, and RPBE has no dispersion, so it binds large fragments too weakly. A star marks what is adsorbed. Each fragment is alone in its cell on a clean face, where a film that grows is crowded and rough. Energies are electronic, with no zero-point energy unless they say so. The slab is Al80Cu30, with its lowest 60 atoms held, in a cell of 1.83 nm² by 25 Å, with a dipole correction. Its k-mesh is 2×2 shifted for structures and 3×3 for energies, which are extrapolated from a Gaussian smearing of 0.2 eV. Each energy had a search for lower electronic states. rev-vdW-DF2's also tested for a magnet, and the other methods have spin only where it found one. Free molecules and solids were relaxed in rev-vdW-DF2 too, in cells and meshes of their own, and each method has one cutoff for them and the slab. Atoms count as bonded within 1.22 times the sum of their covalent radii plus 0.1 Å, and hollows of different stacking aren't told apart. Wavenumbers are with the slab held still, so by the reduced mass the stretch of a bond to one of its atoms is too low, by up to about half where that atom is much the lighter.", "search": "The learned potential PET-MAD relaxed 112 starts, which were made by docking it at random sites. It then tried 96 changes to the lowest. Another learned potential relaxed 144 more starts. DFT relaxed 4 of the proposed structures.", "known_errors": ["Against 9 binding energies of H, O and small molecules on Ru, Rh and Ir, derived from measurements, the mean absolute error was 0.33 eV (29% of the mean size) in rev-vdW-DF2, 0.49 (43%) in r²SCAN+rVV10, 0.33 (29%) in optB88-vdW and 0.29 (25%) in RPBE. In rev-vdW-DF2, all of them were too strong. RPBE's error is mostly that of NH₃ and two alkanes, which it binds too weakly or not at all. In rev-vdW-DF2, 7 differences between them of over 0.2 eV (0.61 on average) were 25% off, and 100% had the right sign. So rev-vdW-DF2 missed our pass mark (0.2 eV and 25%, with differences under 50% off and 85% right in sign). Trends between faces are barely tested. No measured case had a halogen, a precursor or a large ligand, or was on Mo or a compound.", "A random 75 early fragments were searched again, about three times as hard and from another seed. In rev-vdW-DF2 that found a state over 0.1 eV lower (3% of a mean formation energy) in 6 of them, by at most 0.8 eV. The larger ones among them had had about 50 to 65 starts on PET-MAD, where later ones have 112."], "first_starts_that_became_something_else_on_PET-MAD": {"CF2CCHC(CF2)O* + F*": 43, "CF2CCHC(CF)O* + 2 F*": 22, "CF3CCHC(CF)O* + F*": 10, "CF2CCHC(C)O* + 3 F*": 3, "others": 10}, "formation_energy_eV": {"reaction": "H2O(g) + 5 CH4(g) + 5 HF(g) → CF3CCHC(CF2)O* + 13 H2(g)", "rev-vdW-DF2": 6.88, "r²SCAN+rVV10": 7.62, "optB88-vdW": 6.47, "RPBE": 9.51, "range": "3.04 eV, 40% of their mean size (1.15 eV without RPBE)", "signs": "agree"}, "in_rev-vdW-DF2": {"bonded": "O to 2 Al; C to 1 Al (×2); C to 2 Al; F to 1 Al", "bonds_to_the_slab_Å": {"O1–Al(s)": [2.06, 2.08], "C3–Al(s)": [2.25], "C5–Al(s)": [2.04, 2.04], "F7–Al(s)": [2.14], "C10–Al(s)": [2.19]}, "own_bonds_Å": {"O1–C2": 1.33, "C2–C3": 1.42, "C3–C5": 1.53, "C5–C6": 1.47, "C6–F7": 1.49, "C6–F8": 1.35, "C6–F9": 1.36, "C2–C10": 1.48, "C10–F11": 1.39, "C10–F12": 1.38}, "bader_charge_e": -3.28, "bader_charges_e": {"O1": -1.37, "C2": 0.6, "C3": -0.37, "C5": -1.1, "C6": 1.5, "F7": -0.69, "F8": -0.62, "F9": -0.63, "C10": 0.63, "F11": -0.64, "F12": -0.65}, "work_function_eV": {"clean": 4.06, "with_it": 4.47}, "largest_move_of_a_slab_atom_Å": 0.52, "wavenumbers_cm-1": "47 62 67 83 130 162 168 188 196 249 262 293 344 379 424 451 459 489 539 584 614 676 708 784 795 858 893 977 1015 1031 1056 1168 1185 1277 1365 3000", "poses_and_their_eV_above_it_on_the_structures_mesh": [["O to 2 Al; C to 1 Al (×2); C to 2 Al; F to 1 Al", 0.0], ["O to 2 Al; C to 1 Al; C to 2 Al", 0.46], ["O to 1 Al; C to 1 Al (×2); C to 2 Al", 0.5], ["O to 1 Al; C to 1 Al; C to 2 Al", 0.53]], "structure_Å": "O1 0.00 0.00 1.68; C2 1.08 0.64 2.13; C3 1.16 2.04 1.96; H4 1.88 2.57 2.60; C5 -0.10 2.75 1.47; C6 -0.97 3.18 2.58; F7 -2.28 3.66 2.07; F8 -1.32 2.23 3.47; F9 -0.53 4.24 3.30; C10 2.26 -0.23 2.34; F11 1.94 -1.37 3.07; F12 3.25 0.43 3.04; Al(s) -0.85 1.27 0.29; Al(s) -0.18 -1.48 0.23; Al(s) 2.41 2.04 0.09; Al(s) 0.15 4.16 0.01; Al(s) -3.08 3.82 0.10; Al(s) 2.86 -0.88 0.34"}, "run_times": ["a search for a fragment's poses with the learned potential PET-MAD (122 atoms): 1,833 s on 16 vCPUs (AMD EPYC).", "relaxations with a learned potential, and not DFT (122 atoms): 39 s on one shared H100.", "rev-vdW-DF2 relaxation of a slab, 5 runs (110 to 122 atoms): 31 to 245 s each on 16 vCPUs (AMD EPYC).", "rev-vdW-DF2 single point on a slab, with a search for lower electronic states, 3 runs (110 to 122 atoms): 31 to 244 s each on 16 vCPUs (AMD EPYC).", "r²SCAN+rVV10 single point on a slab, with a search for lower electronic states, 2 runs (110 to 122 atoms): 165 to 235 s each on 16 vCPUs (AMD EPYC).", "optB88-vdW single point on a slab, with a search for lower electronic states, 2 runs (110 to 122 atoms): 66 to 163 s each on 16 vCPUs (AMD EPYC).", "RPBE single point on a slab, with a search for lower electronic states, 2 runs (110 to 122 atoms): 41 to 96 s each on 16 vCPUs (AMD EPYC).", "rev-vdW-DF2 force constants of an adsorbate by finite differences in the DFT code, 2 runs (122 atoms): 1,114 to 1,657 s each on 16 vCPUs (AMD EPYC)."]}